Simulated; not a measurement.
{"formula": "Cs2TeO4", "space_group": "Pnma", "property": "band gap", "method": {"name": "HSE06, without phonons or spin–orbit coupling, but for the values that name the coupling", "program": "dft"}, "notes": ["The change that spin–orbit coupling makes to the gap is from HSE06 made self-consistent with it."], "caution": "The crystal's structure or ground state is in some doubt; see the notes after the results.", "structure": {"cell": {"a": 8.554, "b": 6.673, "c": 11.719}, "sites": [["Cs", "4c", 0.0028, 0.25, 0.2121], ["Cs", "4c", 0.3317, 0.25, 0.9169], ["Te", "4c", 0.2799, 0.25, 0.5791], ["O", "4c", 0.1946, 0.25, 0.4361], ["O", "4c", 0.4924, 0.25, 0.5733], ["O", "8d", 0.2099, 0.0271, 0.6534]], "relaxed_in": "r²SCAN", "starting_structure": "a calculated one from the Materials Project"}, "values": {"band_gap_eV": 4.92, "gap_type": "direct", "valence_top_at": "Γ", "conduction_bottom_at": "Γ", "least_direct_gap_eV": 4.92, "band_gap_with_spin_orbit_eV": 4.93, "least_direct_gap_with_spin_orbit_eV": 4.93}, "ground_state": {"method": "r²SCAN", "program": "dft", "energy_above_hull_meV_per_atom": 0, "band_gap_eV": 3.75, "band_gap_with_spin_orbit_eV": 3.75, "magnetic_order": "none"}, "notes_on_the_results": {"notes": ["The remaining notes are on the crystal's structure and ground state.", "Only estimates put some other structures of this formula higher, so one may still be lower. They rest partly on a stored DFT result in the DFT code's r²SCAN+rVV10, shifted by a fit to the scale of the DFT code's r²SCAN, and partly on a structure that a learned potential relaxed, and DFT didn't."], "on_the_method": {"known_error": "In our tests on crystals other than halides to which it gave 4 to 6 eV, HSE06 missed 14 measured band gaps by 0.4 eV on average, nearly always too narrow, and 28 edges of absorption by as much, either way."}}, "run_times": {"this_property": ["HSE06 single point with band energies (28 atoms, 12 k-points, bands at 6 k-points): 33 s on 32 vCPUs (AMD EPYC).", "HSE06 single point (28 atoms, 8 k-points): 22 s on 16 vCPUs (AMD EPYC).", "HSE06+SOC single point (28 atoms, 8 k-points): 93 s on 32 vCPUs (AMD EPYC).", "Together these used 73 vCPU-minutes."]}}